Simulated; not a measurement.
{"formula": "Na2CaPaF8", "space_group": "I-4m2", "property": "band gap", "method": {"name": "HSE06, without phonons or spin–orbit coupling", "program": "dft", "known_error": "We have no test on such magnets, and in our tests on four magnetic dioxides of actinides HSE06 missed the measured gap by 0.3 eV on average."}, "notes": ["The least direct gap is taken within one spin.", "Spin–orbit coupling, which is left out, splits a partly filled f shell, and may change this gap markedly.", "Coordinates of k are in the reciprocal axes of the conventional cell.", "The remaining notes are on the crystal's structure and ground state.", "Few compounds of Pa have been made, so a missing competing phase is likelier than usual.", "A partly filled 5f shell has several states in r²SCAN, and a calculation can end in one that is up to 0.1 eV per atom above the lowest, with another gap and another ranking of the magnetic orders.", "r²SCAN puts the filled 5f levels of protactinium too high and the empty ones too low, so the real gap may be much wider than r²SCAN's, as it was by 1.5 to 2 eV in our tests of three dioxides.", "r²SCAN can choose the wrong magnetic order, or give one to a crystal that really has none."], "caution": "The crystal's structure or ground state is in some doubt; see the notes after the results.", "values": {"band_gap_eV": 3.19, "gap_type": "indirect", "valence_top_at": "zone-boundary point k = (0.5, 0.5, 0.5)", "conduction_bottom_at": "Γ", "least_direct_gap_eV": 3.25, "least_direct_gap_at": "zone-boundary point k = (0.5, 0.5, 0)", "band_gap_with_spin_orbit_eV": null, "sizes_of_the_largest_moments_within_atomic_spheres_μB": {"Pa": 0.83}}, "structure": {"cell": {"a": 5.49, "c": 10.919}, "sites": [["Na", "2a", 0, 0, 0], ["Na", "2c", 0, 0.5, 0.25], ["Ca", "2b", 0, 0, 0.5], ["Pa", "2d", 0, 0.5, 0.75], ["F", "16j", 0.2371, 0.2537, 0.6271]], "relaxed_in": "r²SCAN", "starting_structure": "a calculated one from the Open Quantum Materials Database"}, "ground_state": {"method": "r²SCAN", "program": "dft", "energy_above_hull_meV_per_atom": 15, "band_gap_eV": 0.84, "band_gap_with_spin_orbit_eV": 0.71, "magnetic_order": "ferromagnetic", "kind_of_order_is_decided_in_this_method": false}, "notes_on_the_results": {"notes": ["Both edges belong to the majority spin.", "HSE06 with spin–orbit coupling isn't set up here for magnets. The change that the coupling makes in r²SCAN would leave a gap of 3.05 eV, but what it does to this partly filled shell there needn't hold in HSE06.", "The remaining notes are on the crystal's structure and ground state.", "The ground state's moments on protactinium are the spins alone, without the orbital moments that spin–orbit coupling brings. The real moments on protactinium, and their order, may be quite different, or they may vanish.", "The magnetic order is undecided, since the lowest states are too close to rank with confidence.", "A run with spin–orbit coupling can settle in several states, so it was started both afresh and from the saved density of a run without the coupling. The start from the density gives the values with the coupling, since it ended 165 meV per Pa atom below the fresh start, which had no gap, or one under 0.05 eV. These starts can't rule out a still lower state. Each run that read the density was on the DFT code, and its time includes a repeat of the run that saved it."]}, "run_times": {"this_property": ["HSE06 single point with band energies, 2 runs (12 atoms, 75 k-points, bands at 4 k-points, spin-polarised): 87 to 92 s each on 16 vCPUs (AMD EPYC).", "PBEsol+U single point, 2 runs (12 atoms, 16 k-points, spin-polarised): 9 to 13 s each on 4 vCPUs (Intel Xeon).", "PBEsol+U search for the lowest filling of the orbitals (12 atoms, 16 k-points, spin-polarised, light settings): 18 s on 4 vCPUs (Intel Xeon).", "Together these used 50 vCPU-minutes."]}}